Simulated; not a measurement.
{"formula": "Sr2BiSe4", "space_group": "Pbam", "property": "relaxed structure and formation energy", "method": {"name": "r²SCAN+rVV10", "program": "dft"}, "notes": ["A learned potential took the relaxation's first steps, and DFT finished it. No distortion of lower symmetry was looked for, except any that an order of spins or orbitals brings, so the crystal may be unstable against one.", "The values with spin–orbit coupling rest on a further run, with no atom moved. All the others leave it out. In our tests on four compounds of Pb, formation energies lay 0.12 eV per atom below measured enthalpies on average without the coupling, and 0.03 below with it.", "The hull is built from a list of measured and predicted phases of these elements, in the same method. Most of those were relaxed by a learned potential and then loosely by DFT, which in a few left the potential's cell as it was.", "Without spin–orbit coupling, which lowers free atoms of Tl, Pb, Bi and Po, the cohesive energy is too high.", "The states at the Fermi level are averaged over about 0.1 eV.", "A label such as Se1 counts that element's sites, in the structure's order.", "The formation energy is relative to fcc Sr (ferromagnetic in r²SCAN+rVV10, unlike the real metal; the moments lower that metal by about 8 meV per Sr atom), rhombohedral Bi and trigonal Se.", "Our list of phases has no other structure of this formula, so none was compared."], "structure": {"cell": {"a": 7.83, "b": 12.056, "c": 4.394}, "sites": [["Sr", "4g", 0.0979, 0.3167, 0], ["Bi", "2b", 0, 0, 0.5], ["Se", "4g", 0.2331, 0.0567, 0], ["Se", "4h", 0.1309, 0.7831, 0.5]], "relaxed_in": "r²SCAN+rVV10", "before_relaxation": {"source": "a calculated one from the Alexandria database", "space_group": "Pbam", "cell": {"a": 7.937, "b": 12.141, "c": 4.453}, "sites": [["Sr", "4g", 0.0995, 0.3156, 0], ["Bi", "2b", 0, 0, 0.5], ["Se", "4g", 0.2327, 0.0565, 0], ["Se", "4h", 0.131, 0.7814, 0.5]]}}, "values": {"formation_energy_eV_per_atom": -1.428, "energy_above_hull_meV_per_atom": 105, "cohesive_energy_eV_per_atom": 3.89, "band_gap_eV": 0.0, "states_at_fermi_level_per_eV_per_atom": 0.59, "unenhanced_sommerfeld_coefficient_mJ_per_K2_per_mol_of_atoms": 1.39, "density_g_per_cm3": 5.6, "volume_Å3_per_atom": 29.63, "magnetic_order": "none", "formation_energy_with_spin_orbit_eV_per_atom": -1.388, "band_gap_with_spin_orbit_eV": 0.0, "states_at_fermi_level_with_spin_orbit_per_eV_per_atom": 0.58, "dimensions_of_bonding": 3, "is_polar": false, "nearest_neighbours_Å": {"Bi–Se": 2.81, "Sr–Se": 3.08}, "neighbours": {"Sr": "7 Se at 3.08 to 3.31 Å", "Bi": "6 Se (2 at 2.81 and 4 at 2.94 Å) [BiSe₆ octahedron, angles 83 to 97°]", "Se1": "2 Bi at 2.94 Å and 3 Sr (1 at 3.18, 1 at 3.24 and 1 at 3.31 Å)", "Se2": "1 Bi at 2.81 Å and 4 Sr at 3.08 Å"}, "lowest_mixture_of_other_formulas": [{"formula": "SrBiSe3", "space_group": "P2_12_12_1", "share_of_atoms": 0.714, "formation_energy_eV_per_atom": -1.191, "structure_is_from": "the Materials Project"}, {"formula": "SrSe", "space_group": "Fm-3m", "share_of_atoms": 0.286, "formation_energy_eV_per_atom": -2.388, "structure_is_from": "the Materials Project"}], "energy_above_that_mixture_meV_per_atom": 105}, "notes_on_the_results": {"notes": ["Through its 7 Se, Sr shares faces with 2 Sr, edges with 3 Sr and 4 Bi, and corners with 6 Sr and 2 Bi. Through its 6 Se, Bi shares edges with 8 Sr and 2 Bi, and corners with 4 Sr.", "No moments survive from a start with parallel spins. The first, coarse run had moments, which died in the relaxation."], "on_the_method": {"known_error": "On compounds with a large volume per atom in our tests, it missed measured formation enthalpies by 0.06 eV per atom and volumes by 1.7% on average. Its competing phases and elements may have used any of our builds. Put on one zero, their energies agreed within 0.13 meV per atom in nine of ten, but about one magnetic run in fifty ended in another state."}}, "run_times": {"relaxation_and_ground_state": ["The learned potential PET-MAD, first guess at the structure, which DFT may not use (14 atoms): 11 s on 4 vCPUs (AMD EPYC).", "r²SCAN+rVV10 single point, 2 runs (14 atoms): 25 s (96 k-points, light settings) and 26 s (30 k-points, spin-polarised) on 4 vCPUs (Intel Xeon).", "r²SCAN+rVV10 single point, 2 runs (14 atoms): 13 s (240 k-points) and 17 s (96 k-points, spin-polarised, light settings) on 16 vCPUs (Intel Xeon).", "r²SCAN+rVV10 relaxation, 2 runs (14 atoms, 135 k-points, spin-polarised, 5 steps): 69 to 70 s each on 16 vCPUs (Intel Xeon).", "r²SCAN+rVV10 single point with band energies (14 atoms, 120 k-points, bands at 102 k-points): 27 s on 16 vCPUs (Intel Xeon).", "r²SCAN+rVV10 single point with density of states (14 atoms, 48 k-points, 384-point k-mesh for the density of states): 13 s on 16 vCPUs (AMD EPYC).", "r²SCAN+rVV10+SOC single point with density of states (14 atoms, 48 k-points, 384-point k-mesh for the density of states): 1.7 min on 16 vCPUs (Intel Xeon).", "Together these used 88 vCPU-minutes."]}}